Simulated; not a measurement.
{"formula": "CuGeS3", "space_group": "P2_1/m", "property": "relaxed structure and formation energy", "method": {"name": "r²SCAN+rVV10", "program": "dft", "known_error": "On layered crystals in our tests, it missed measured formation enthalpies by 0.08 eV per atom and volumes by 1.9% on average. Its competing phases and elements may have used any of our builds. Put on one zero, their energies agreed within 0.13 meV per atom in nine of ten, but about one magnetic run in fifty ended in another state."}, "notes": ["The hull is built from a list of measured and predicted phases of these elements, in the same method. Most of those were relaxed by a learned potential and then loosely by DFT, which in a few left the potential's cell as it was.", "In our tests the cohesive energies of 22 transition metals missed by 0.4 eV per atom on average, and a compound carries its elements' errors in proportion.", "The states at the Fermi level are averaged over about 0.1 eV.", "A label such as S1 counts that element's sites, in the structure's order.", "The formation energy is relative to fcc Cu, diamond Ge and orthorhombic S₈.", "Our list of phases has no other structure of this formula, so none was compared."], "caution": "Some of these results are doubtful; see the notes after them.", "values": {"formation_energy_eV_per_atom": -0.29, "energy_above_hull_meV_per_atom": 99, "cohesive_energy_eV_per_atom": 3.77, "band_gap_eV": 0.0, "states_at_fermi_level_per_eV_per_atom": 0.27, "unenhanced_sommerfeld_coefficient_mJ_per_K2_per_mol_of_atoms": 0.63, "density_g_per_cm3": 3.76, "volume_Å3_per_atom": 20.52, "magnetic_order": "none", "dimensions_of_bonding": 2, "is_polar": false, "nearest_neighbours_Å": {"Ge–S": 2.22, "Cu–S": 2.28}, "neighbours": {"Cu": "5 S (2 at 2.28, 2 at 2.29 and 1 at 3.07 Å) [CuS₄ square, angles 82 to 98°]", "Ge": "4 S (1 at 2.22, 2 at 2.23 and 1 at 2.24 Å) [GeS₄ tetrahedron, angles 101 to 114°]", "S1": "1 Ge at 2.24 Å and 3 Cu (2 at 2.29 and 1 at 3.07 Å)", "S2": "1 Ge at 2.22 Å and 2 Cu at 2.28 Å", "S3": "2 Ge at 2.23 Å (101° apart)"}, "shortest_distances_of_other_pairs_Å": {"Cu–Cu": 3.42, "Ge–Ge": 3.42, "Cu–Ge": 3.84}, "lowest_mixture_of_other_formulas": [{"formula": "Cu3GeS4", "space_group": "I-42m", "share_of_atoms": 0.533, "formation_energy_eV_per_atom": -0.43, "structure_is_from": "Alexandria"}, {"formula": "GeS2", "space_group": "I-42d", "share_of_atoms": 0.4, "formation_energy_eV_per_atom": -0.399, "structure_is_from": "the Materials Project"}, {"formula": "S", "share_of_atoms": 0.067}], "energy_above_that_mixture_meV_per_atom": 99}, "structure": {"cell": {"a": 6.501, "b": 3.422, "c": 9.351, "beta": 99.45}, "sites": [["Cu", "2e", 0.1761, 0.25, 0.175], ["Ge", "2e", 0.2982, 0.25, 0.695], ["S", "2e", 0.06, 0.25, 0.843], ["S", "2e", 0.6001, 0.25, 0.8462], ["S", "2e", 0.7408, 0.25, 0.4592]], "relaxed_in": "r²SCAN+rVV10", "before_relaxation": {"source": "a calculated one from the Alexandria database", "space_group": "P2_1/m", "cell": {"a": 6.547, "b": 3.461, "c": 11.183, "beta": 97.13}, "sites": [["Cu", "2e", 0.1754, 0.25, 0.1745], ["Ge", "2e", 0.3003, 0.25, 0.7199], ["S", "2e", 0.0559, 0.25, 0.8466], ["S", "2e", 0.6021, 0.25, 0.842], ["S", "2e", 0.7325, 0.25, 0.4094]]}}, "notes_on_the_results": {"notes": ["DFT reaches this structure both by itself and after a learned potential has taken the relaxation's first steps. No distortion of lower symmetry was looked for, except any that an order of spins or orbitals brings, so the crystal may be unstable against one.", "The crystal's relaxation moved far from the starting structure.", "Through its 5 S, Cu shares edges with 4 Cu, and corners with 5 Ge. Through its 4 S, Ge shares corners with 5 Cu and 2 Ge (Ge–S–Ge 101°).", "The strongest bonds, judged by their lengths, form layers, and the shortest contact between those is Cu–S at 3.07 Å.", "Weak moments appear on a coarse mesh of k-points, but not on the finest.", "Its electrons could fill whole bands, but these overlap the next by at least 1.52 eV."]}, "run_times": {"relaxation_and_ground_state": ["The learned potential PET-MAD, first guess at the structure, which DFT may not use (10 atoms): 14 s on 4 vCPUs (Intel Xeon).", "r²SCAN+rVV10 single point, 3 runs (10 atoms): from 13 s (168 k-points, light settings) to 14 s (40 k-points, spin-polarised) on 4 vCPUs (AMD EPYC), summing to 41 s.", "r²SCAN+rVV10 single point, 15 runs (spin-polarised, light settings): from 6 s (10 atoms, 160 k-points) to 23 s (20 atoms, 90 k-points) on 16 vCPUs (AMD EPYC), summing to 3.1 min.", "r²SCAN+rVV10 relaxation, 5 runs (10 atoms): from 10 s (72 k-points, 5 steps) to 37 s (180 k-points, spin-polarised, 8 steps) on 16 vCPUs (AMD EPYC), summing to 2.0 min.", "r²SCAN+rVV10 single point with band energies (10 atoms, 240 k-points, bands at 312 k-points): 12 s on 16 vCPUs (AMD EPYC).", "Together these used 89 vCPU-minutes."]}}